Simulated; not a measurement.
{"formula": "Cu2V2O7", "space_group": "C2/c", "property": "dielectric response", "method": {"name": "PBEsol+U (U = 7 eV on Cu and 2.4 eV on V) perturbation theory, at 0 K, in its magnetic order", "program": "dft", "known_error": "In our tests of PBEsol on magnetic insulators, nearly all with a U, the electronic permittivity was typically 17% above the measured one (17 crystals, whose mean errors ran from 5 to 40%), and the static one typically 15% off, mostly too high, and at worst by about 43% (19, many measured at room temperature)."}, "notes": ["The indices and the reflectance, at normal incidence, hold well below the gap and above the vibrations, and the polarisability is by Clausius and Mossotti's relation. A single permittivity is a mean over directions, and the single index and the reflectance follow from the mean electronic permittivity. The principal indices are listed lowest first, and the birefringence is their spread.", "Tensors have x along a and y in the plane of a and b, and a Born tensor is that of the atom at its site's listed position, with a row for each direction of the field. An element's sites are numbered in the structure's order.", "The listed frequencies are harmonic, at Γ and transverse, with each degenerate set given once. Stability away from Γ wasn't calculated.", "The remaining notes are on the crystal's structure and ground state.", "r²SCAN can choose the wrong magnetic order, or give one to a crystal that really has none."], "caution": "The crystal's structure or ground state is in some doubt; see the notes after the results.", "structure": {"cell": {"a": 7.75, "b": 7.951, "c": 10.087, "beta": 109.85}, "sites": [["Cu", "8f", 0.1888, 0.0714, 0.4856], ["V", "8f", 0.2211, 0.2799, 0.7861], ["O", "4e", 0, 0.6304, 0.25], ["O", "8f", 0.1236, 0.0899, 0.1026], ["O", "8f", 0.2261, 0.0955, 0.8633], ["O", "8f", 0.2396, 0.2511, 0.3731]], "relaxed_in": "r²SCAN", "starting_structure": "a measured one from the Crystallography Open Database"}, "values": {"static_permittivity": 9.63, "electronic_permittivity": 4.86, "ionic_permittivity": 4.77, "refractive_index": 2.2, "principal_refractive_indices": [2.02, 2.252, 2.331], "birefringence": 0.311, "reflectance_below_the_gap": 0.141, "electronic_polarisability_Å3_per_formula_unit": 19.9, "static_permittivity_tensor": [[10.2, 0, 1.5], [0, 8.35, 0], [1.5, 0, 10.4]], "electronic_permittivity_tensor": [[4.21, 0, -0.39], [0, 5.07, 0], [-0.39, 0, 5.31]], "born_charges_e": [{"site": "Cu", "mean": 2.47, "tensor": [[1.81, -0.02, -0.25], [-0.05, 2.84, 0.14], [-0.38, -0.03, 2.76]]}, {"site": "V", "mean": 4.38, "tensor": [[4.58, -0.37, -0.11], [0.86, 4.02, 0.21], [0.11, 0.29, 4.53]]}, {"site": "O1", "mean": -2.1, "tensor": [[-4.94, 0, -1.04], [0, -0.68, 0], [-1.13, 0, -0.67]]}, {"site": "O2", "mean": -2.02, "tensor": [[-1.62, -0.6, -0.86], [-0.91, -2.26, -1.52], [-0.84, -1.58, -2.17]]}, {"site": "O3", "mean": -1.7, "tensor": [[-0.8, -0.3, 0.27], [-0.49, -2.96, 1.27], [0.32, 1.32, -1.33]]}, {"site": "O4", "mean": -2.09, "tensor": [[-1.5, 0.11, 1.47], [-0.08, -1.3, -0.26], [1.35, -0.37, -3.46]]}], "infrared_active_frequencies_cm-1": [63, 80, 88, 110, 147, 178, 195, 204, 213, 235, 245, 267, 288, 291, 315, 342, 347, 363, 410, 415, 490, 500, 562, 671, 727, 755, 835, 839, 940, 951], "permittivity_that_each_adds": [0.0, 0.95, 0.02, 0.11, 0.48, 0.17, 0.01, 0.15, 0.04, 0.0, 0.01, 0.04, 0.18, 0.05, 0.08, 0.01, 0.17, 0.06, 0.05, 0.07, 0.01, 0.11, 0.01, 0.78, 0.03, 0.7, 0.26, 0.0, 0.14, 0.06], "other_optical_frequencies_cm-1": [77, 77, 89, 96, 114, 115, 140, 155, 172, 191, 212, 218, 247, 253, 264, 288, 296, 338, 341, 358, 365, 385, 398, 446, 475, 560, 706, 784, 840, 852, 888, 934, 975], "highest_polar_longitudinal_frequency_cm-1": 1005}, "measured": ["Measured: refractive index 2.055 (β, at 589 nm)."], "ground_state": {"method": "r²SCAN", "program": "dft", "energy_above_hull_meV_per_atom": 0, "magnetic_order": "antiferromagnetic"}, "notes_on_the_results": {"notes": ["Perturbation theory here doesn't take r²SCAN with spin, so the crystal was relaxed again in PBEsol+U, with a U of 7 eV on Cu and 2.4 eV on V. These results are for that crystal, and the structure that is given is the one from which it began. The new cell is 1.2% larger, and its gap on the k-mesh is 1.83 eV.", "Of the 4.77 that the ions add to the mean permittivity, 0.95 comes from the vibration at 80 cm⁻¹ (kinetic energy 67% O and 25% Cu), 0.78 from that at 671 cm⁻¹ (75% O and 25% V) and 0.70 from that at 755 cm⁻¹ (68% O and 32% V). The polar vibrations' mean frequency, weighted by what each adds and taken over inverse squares, is 153 cm⁻¹.", "The lowest optical vibration's kinetic energy is 79% O and 15% V, and the highest one's 81% O and 19% V.", "The structure's symmetry forbids piezoelectricity.", "The remaining notes are on the crystal's structure and ground state.", "Without a U, the gap in r²SCAN of a compound with moments on an open d shell can be several times too narrow."]}, "run_times": {"this_property": ["PBEsol+U single point, 4 runs (22 atoms, spin-polarised): from 23 s (24 k-points, light settings) to 61 s (30 k-points) on 4 vCPUs (AMD EPYC), summing to 2.8 min.", "PBEsol+U single point (22 atoms, 144 k-points, spin-polarised): 73 s on 16 vCPUs (AMD EPYC).", "PBEsol+U search for the lowest filling of the orbitals, 2 runs (22 atoms, 9 k-points, spin-polarised, light settings): 14 to 45 s each on 4 vCPUs (AMD EPYC).", "PBEsol+U relaxation (22 atoms, 30 k-points, spin-polarised, 8 steps): 59 s on 16 vCPUs (AMD EPYC).", "PBEsol+U single point with band energies, 3 runs (22 atoms, 144 k-points, spin-polarised): from 33 s (bands at 10 k-points) to 1.8 min (bands at 79 k-points) on 16 vCPUs, summing to 3.0 min.", "PBEsol+U DFPT Γ-point phonons, permittivity and Born charges with their ground state (22 atoms, 48 k-points, 360-point k-mesh for the field's response in a reduced basis, spin-polarised): 17 min on 32 vCPUs (AMD EPYC).", "Together these used 11 vCPU-hours."]}}